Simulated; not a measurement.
{"formula": "CsPdF6", "space_group": "R-3m", "property": "relaxed structure and formation energy", "method": {"name": "r²SCAN", "program": "dft", "known_error": "On oxides and halides in our tests, it missed measured formation enthalpies by 0.07 eV per atom and volumes by 1% on average. Its competing phases and elements may have used any of our builds. Put on one zero, their energies agreed within 0.13 meV per atom in nine of ten, but about one magnetic run in fifty ended in another state."}, "notes": ["A learned potential took the relaxation's first steps, and DFT finished it. No distortion of lower symmetry was looked for, except any that an order of spins or orbitals brings, so the crystal may be unstable against one.", "The hull is built from a list of measured and predicted phases of these elements, in the same method. Most of those were relaxed by a learned potential and then loosely by DFT, which in a few left the potential's cell as it was.", "In our tests the cohesive energies of 22 transition metals missed by 0.4 eV per atom on average, and a compound carries its elements' errors in proportion.", "The states at the Fermi level are averaged over about 0.1 eV.", "The formation energy is relative to bcc Cs, fcc Pd (ferromagnetic in r²SCAN, unlike the real metal; the moments lower that metal by about 10 meV per Pd atom) and F₂ molecules.", "Without a U, r²SCAN can turn an insulating oxide or halide with moments into a metal.", "r²SCAN can give a metal moments that are too large, or that the real one lacks, and can choose the wrong order."], "caution": "Some of these results are doubtful; see the notes after them.", "values": {"formation_energy_eV_per_atom": -1.794, "energy_above_hull_meV_per_atom": 8, "cohesive_energy_eV_per_atom": 3.05, "band_gap_eV": 0.0, "states_at_fermi_level_per_eV_per_atom": 0.96, "unenhanced_sommerfeld_coefficient_mJ_per_K2_per_mol_of_atoms": 2.26, "density_g_per_cm3": 4.08, "volume_Å3_per_atom": 17.98, "magnetic_order": "ferromagnetic", "kind_of_order_is_decided_in_this_method": true, "net_moment_μB_per_formula_unit": 1.0, "dimensions_of_bonding": 3, "is_polar": false, "nearest_neighbours_Å": {"Pd–F": 1.88, "Cs–F": 3.06}, "neighbours": {"Cs": "12 F (6 at 3.06 and 6 at 3.24 Å)", "Pd": "6 F at 1.88 Å [PdF₆ octahedron]", "F": "1 Pd at 1.88 Å and 2 Cs at 3.06 and 3.24 Å"}, "shortest_distances_of_other_pairs_Å": {"Cs–Pd": 3.96}, "lowest_mixture_of_other_formulas": [{"formula": "CsPdF5", "space_group": "P2_12_12_1", "share_of_atoms": 0.875, "formation_energy_eV_per_atom": -2.032, "structure_is_by_analogy": true}, {"formula": "F2", "space_group": "C2/c", "share_of_atoms": 0.125, "formation_energy_eV_per_atom": -0.048, "structure_is_from": "the Materials Project"}], "energy_above_that_mixture_meV_per_atom": -10}, "structure": {"cell": {"a": 7.934, "c": 7.915}, "sites": [["Cs", "3a", 0, 0, 0], ["Pd", "3b", 0, 0, 0.5], ["F", "18h", 0.1109, 0.8891, 0.6386]], "relaxed_in": "r²SCAN", "before_relaxation": {"source": "a calculated one from the Alexandria database", "space_group": "R-3m", "cell": {"a": 8.102, "c": 8.069}, "sites": [["Cs", "3a", 0, 0, 0], ["Pd", "3b", 0, 0, 0.5], ["F", "18h", 0.1105, 0.8895, 0.6397]]}}, "notes_on_the_results": {"notes": ["The crystal lies 8 meV per atom above another structure of this formula, one from our own calculations in space group R-3. That structure has a formation energy of −1.801 eV per atom and 17.0 Å³ per atom, and is listed with 8 atoms in its primitive cell. On its own mesh of k-points, that structure's gap is zero in r²SCAN (a full calculation may find another magnetic order, and a gap that differs by about 1 eV).", "The relaxed crystal is itself among the listed phases, one from Alexandria.", "The Pd ions lie on a symmetry axis and, by a rough count from the net moment, may have their d level partly filled. Uniform strains that split it led to no clearly lower state, but no run started from a Jahn–Teller distortion that alternates from ion to ion. So r²SCAN could have missed a gap that needs such a distortion, or an order of the orbitals or charges."]}, "run_times": {"relaxation_and_ground_state": ["The learned potential PET-MAD, first guess at the structure, which DFT may not use (8 atoms): 11 s on 4 vCPUs (Intel Xeon).", "r²SCAN single point, 8 runs: from 4 s (8 atoms, 175 k-points, light settings) to 17 s (16 atoms, 80 k-points, spin-polarised, light settings) on 4 vCPUs, summing to 83 s.", "r²SCAN single point, 7 runs (spin-polarised): from 6 s (16 atoms, 80 k-points, light settings) to 70 s (32 atoms, 256 k-points) on 16 vCPUs (AMD EPYC), summing to 2.3 min.", "r²SCAN relaxation, 2 runs (spin-polarised): 14 s (8 atoms, 7×7×7 k-mesh, 6 steps) and 1.7 min (16 atoms, 512 k-points, 10 steps) on 16 vCPUs.", "r²SCAN single point with band energies, 2 runs (8 atoms, 1,024 k-points, spin-polarised): 8 s (bands at 36 k-points) and 18 s (bands at 226 k-points) on 16 vCPUs.", "Together these used 80 vCPU-minutes."]}}